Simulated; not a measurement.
{"film": "amorphous In–Ga–Zn oxide (In:Ga:Zn = 2:1:2)", "defect": "an added O₂ molecule", "series": "O₂ molecules in amorphous In–Ga–Zn oxide (In:Ga:Zn = 2:1:2), from site to site", "method": "Plane-wave PAW DFT in our DFT code, at the one k-point (¼, ¼, ¼) and at the film's own fixed lattice. r²SCAN found the structures, with the middle of a smooth cutoff at 330 eV in the searches and then at 540 eV. HSE06, DD-PBE0 and HISS are single points at those structures, at 510 eV. DD-PBE0 has 1/ε∞ = 0.265 of exact exchange, by the film's calculated ε∞, and HISS is a double range-separated hybrid. An even number of electrons was relaxed without spin, and then tested for a lower magnetic state in r²SCAN, but not in the hybrids. \"HSE06, relaxed\" is no single point, but has each structure converged again in HSE06. At each charge DFT relaxed starting structures about the site. Where a first round of those gave a form of the wanted sort, with an even number of electrons, a learned potential proposed more. The lowest form of that sort was taken, which needn't be the lowest in the cell. Where hops were searched, it then settled, step by step, into any lower minimum that it reaches with its charge kept, either over less than 0.2 eV or, if that minimum is no hop away, by a way no higher than its lowest hop. The film wasn't annealed about it. The two added O stay bonded: as a molecule at 0, a superoxide at −1 and a peroxide at −2. Unlike other even forms, the molecule was relaxed with spin, as a triplet, and has to keep at least 1.4 of its spin of 2 on its own atoms. Two separate added O may lie lower, and so may the charge −4, as two oxide ions. The first starts lay within about 3.5 Å of the chosen O, and were followed wherever they relaxed to. No dispersion correction was added, which would lower a molecule's energy in the film. Its turning and rattling are treated as harmonic vibrations, which is crude in a wide void. A formation energy has the Fermi level at the same method's conduction edge, counts O from ½O₂ at rest, and has Kumagai and Oba's correction for a charge's images. A level (q/q′) is the Fermi level at which those charges' lowest forms tie. Unless they say otherwise, levels are counted from the same method's conduction edge in the perfect cell, with its atoms at rest, so a positive one is in the band. The valence edge is that cell's highest filled level, and a level under it means that the holes would rather be in the band. Two charges' forms may lie at different places, and what is calculated from both then includes the energy of that move. The edges are from a 2×2×2 mesh through Γ. Electrons that spread over more than a quarter of the atoms are the band's, and give no value. Atoms' charges and spins, lengths and harmonic wavenumbers are r²SCAN's, the last with all but the defect's own atoms held. A free energy adds the ideal gases, those atoms' modes and an O₂'s spin states, less the chosen O's three modes for each O of the film that those atoms include or replace, and no other change in the film's vibrations or edges. To see whether the glass itself had relaxed, each of r²SCAN's forms was undone and relaxed, which can miss a gain. A form one hop away wasn't, and may include one. It's the end of a hop that was recorded, and others may end lower. In, Ga and Zn count as bonded to O, F or N within 2.65, 2.35 and 2.5 Å, and to Cl within 0.35 more. Two anions are bonded within 2.1 Å, or 2.3 with Cl. A metal's count of O leaves out an added O₂. Its bond to O is broken or made if it passes that length by 0.15 Å on both sides. Coordinates are in Å from the middle of the defect's anions, or from the O that has most of a lone hole, as are a form's distances to the chosen site and to other forms. The film's change leaves out any atom that is added or taken out, with its bonds.", "film's_making": "The film is modelled by 7 cubic, periodic and stoichiometric cells of 161 atoms, with no surface and no hydrogen of their own. A learned potential cooled each from a melt, at 10 K/ps from 1,900 to 700 K, at no pressure. 1 more of this film's cells was dropped for beginning to crystallise. r²SCAN relaxed the cells to zero pressure, though a cube keeps a shear stress of about 1 GPa, and aged them: it put a vacancy (neutral, and +2) or a proton at each O, or a hydride beside each metal atom, relaxed, undid that and relaxed again, and kept any form that was over 0.04 eV lower with no O–O or metal–metal bond. A wider search can still find lower ones. A sputtered or ALD film isn't made so, and its structure may differ.", "known_errors": "At 30 sites of ten such defects in three compositions, r²SCAN's search was repeated with up to twice the starts and other random shakes. Of their 55 forms, 51 kept their energy within 0.05 eV. The other four differed by 0.3 to 0.5 eV (20 to 35% of r²SCAN's mean gap), two each way, so a search can miss a lower form. In cells four times as large, relaxed again in r²SCAN at the lower cutoff and with no new search, 55 formation energies moved by 0.13 eV, and 39 levels by 0.12 (root mean squares; both about 9% of that gap). Those of charged added O, of two holes and of two trapped electrons moved by up to 0.5. At the same structures, 16 r²SCAN levels differed in VASP by 0.04 eV, and 47 formation energies by 0.08 (root mean squares; 3 and 6% of that gap). From each method's conduction edge, 27 two-electron levels of added O, and of N, F or Cl in an O's place, lay on average 0.60 eV higher in r²SCAN than in the RPA with G₀W₀'s edge, and 0.42 higher in HSE06 (20 and 14% of G₀W₀'s gap). DD-PBE0's and HISS's differed from the RPA's by 2 and 4% of it (root mean squares).", "lab_check": "No energy or level of this defect in an amorphous film was compared with a measurement, so those and their trends with composition are unchecked. We found no sound measured energy of a peroxide of In, Ga or Zn. In crystals, the enthalpies of making Li₂O₂, SrO₂ and BaO₂ from their metals' oxides and O₂ were compared with measured ones, at 298 K and with r²SCAN's harmonic modes. HSE06's were too high by 0.29 eV for each added O (a root mean square; 49% of their size), which misses our bar of 0.2 eV, DD-PBE0's by 49%, HISS's by 41% and r²SCAN's by 27%. HSE06's changes between metals were off by 17% of the measured changes, within our bar of 50%. HSE06's gap of amorphous InGaZnO₄ is 21% under measured ones, and DD-PBE0's and HISS's are 8 to 9% over.", "cell": {"atoms": "In28 Ga14 Zn28 O91", "side_Å": 12.71, "film's_density_g/cm³": 6.03}, "site": "cell 2, site 118, an O that was chosen beside its cell's widest void", "cell's_gap_eV": {"r²SCAN": 1.16, "HSE06": 2.25, "DD-PBE0": 3.09, "HISS": 3.15, "HSE06, relaxed": 2.33}, "calculated_static_permittivity_in_the_correction": 13.2, "charges": [{"charge": "0", "starting_structures": "28", "it_is": "a triplet O₂ molecule", "bonds": ["O–O at 1.220 Å"], "its_anions": [{"atom": "O", "its_metals_(and_how_many_O_each_has)": "none", "Bader_charge_e": -0.1, "spin": 0.86}, {"atom": "O", "its_metals_(and_how_many_O_each_has)": "Zn at 2.44 Å (4 O)", "Bader_charge_e": -0.08, "spin": 0.89}], "from_the_chosen_site_Å": 2.41, "film's_change": {"furthest_move": "O by 0.41 Å"}, "atoms_within_3.5_Å_xyz": "O 0.03 0.52 0.31; O -0.03 -0.52 -0.31; O 2.15 -1.57 0.68; Zn 2.07 -1.19 -1.36; O -1.72 -0.64 -2.14; Zn -1.82 -0.06 2.24; O -2.60 -1.18 0.82; O 2.22 1.92 -0.48; In 1.81 -0.33 2.34; O -2.41 1.44 1.04; O -0.17 0.23 3.10; O -0.65 2.63 -1.75; O 1.27 -0.17 -2.96; Zn -1.47 2.88 0.11; In 1.42 1.95 -2.41; O 1.93 1.71 2.31; In -2.43 -2.27 -1.01", "its_own_atoms'_wavenumbers_cm⁻¹": [1472, 240, 187, 154, 113, 68], "formation_energy_eV": {"r²SCAN": 0.56, "HSE06": 1.1, "DD-PBE0": 1.09, "HISS": 1.09}, "to_add_for_a_free_energy_eV": {"against": "0.2 bar of O₂", "100 °C": 0.62, "250 °C": 0.84}}, {"charge": "−1", "starting_structures": "14, of which 1 shared their charge with a band, or had another spin on the molecule", "it_is": "a superoxide ion", "bonds": ["O–O at 1.317 Å"], "its_anions": [{"atom": "O", "its_metals_(and_how_many_O_each_has)": "In at 2.36 Å (4 O)", "Bader_charge_e": -0.39, "spin": 0.45}, {"atom": "O", "its_metals_(and_how_many_O_each_has)": "Zn at 2.07 Å (4 O), In at 2.41 Å (5 O)", "Bader_charge_e": -0.42, "spin": 0.43}], "from_the_chosen_site_Å": 2.77, "film's_change": {"furthest_move": "O by 0.95 Å", "move_over_0.5_Å": "2 O", "bonds_broken": "1 Zn–O", "bonds_made": "1 Ga–O and 2 Zn–O"}, "its_own_atoms'_wavenumbers_cm⁻¹": [1188, 430, 272, 251, 225, 172], "highest_filled_Kohn–Sham_level,_where_it's_over_the_valence_edge_and_lies_at_the_defect,_from_the_conduction_edge_eV": {"r²SCAN": -0.63, "HSE06": -1.83, "DD-PBE0": -2.68, "HISS": -2.84, "HSE06, relaxed": -1.75}, "formation_energy_eV": {"r²SCAN": 0.14, "HSE06": 0.38, "DD-PBE0": 0.0, "HISS": -0.12, "HSE06, relaxed": 0.3}, "of_which_the_images'_correction_in_r²SCAN_eV": 0.09, "to_add_for_a_free_energy_eV": {"against": "0.2 bar of O₂", "100 °C": 0.71}}, {"charge": "−2", "starting_structures": "49", "it_is": "a peroxide ion", "bonds": ["O–O at 1.463 Å"], "its_anions": [{"atom": "O", "its_metals_(and_how_many_O_each_has)": "Zn at 2.00 Å (3 O), In at 2.28 Å (4 O)", "Bader_charge_e": -0.72}, {"atom": "O", "its_metals_(and_how_many_O_each_has)": "Zn at 1.97 Å (4 O), In at 2.25 Å (5 O)", "Bader_charge_e": -0.69}], "from_the_chosen_site_Å": 2.76, "film's_change": {"furthest_move": "O by 1.00 Å", "move_over_0.5_Å": "3 O and 1 Zn", "bonds_broken": "2 Zn–O", "bonds_made": "1 Ga–O and 2 Zn–O"}, "atoms_within_3.5_Å_xyz": "O -0.06 0.20 0.70; O 0.06 -0.20 -0.70; Zn 1.41 -1.60 -1.03; Zn -1.71 -0.35 1.69; In 0.91 1.28 -2.16; In 1.22 -0.72 2.34; O 2.06 1.99 -0.55; O 1.74 -2.17 0.90; O -1.13 2.26 -1.57; Zn 1.18 2.56 1.04; O 2.25 1.05 1.93; Zn -1.91 2.51 0.25; O 0.82 -0.69 -3.06; O -2.88 1.07 1.09; O -2.23 -1.17 -2.10; O -0.60 0.10 3.23; O 3.09 -0.51 -1.17; Ga 3.37 0.72 0.29; O -2.93 -1.61 0.91", "its_own_atoms'_wavenumbers_cm⁻¹": [907, 465, 424, 343, 298, 242], "highest_filled_Kohn–Sham_level,_where_it's_over_the_valence_edge_and_lies_at_the_defect,_from_the_conduction_edge_eV": {"r²SCAN": -0.19, "HSE06": -1.31, "DD-PBE0": -2.16, "HISS": -2.29, "HSE06, relaxed": -1.25}, "formation_energy_eV": {"r²SCAN": 0.19, "HSE06": 0.2, "DD-PBE0": -0.54, "HISS": -0.79, "HSE06, relaxed": 0.12}, "of_which_the_images'_correction_in_r²SCAN_eV": 0.35, "to_add_for_a_free_energy_eV": {"against": "0.2 bar of O₂", "100 °C": 0.77}}], "between_the_charges'_forms_in_r²SCAN_Å": {"0 and −1": 0.6, "0 and −2": 0.6, "−1 and −2": 0.0}, "levels_from_the_conduction_edge_eV": {"(0/−2)": {"r²SCAN": -0.18, "HSE06": -0.45, "DD-PBE0": -0.81, "HISS": -0.94}, "(0/−1)": {"r²SCAN": -0.42, "HSE06": -0.72, "DD-PBE0": -1.09, "HISS": -1.21}, "(−1/−2)": {"r²SCAN": 0.05, "HSE06": -0.18, "DD-PBE0": -0.54, "HISS": -0.67, "HSE06, relaxed": -0.18}}, "correlation_energy_U,_the_second_electron's_level_less_the_first's_eV": {"r²SCAN": 0.47, "HSE06": 0.54, "DD-PBE0": 0.54, "HISS": 0.53}, "stablest_of_these_charges_at_the_conduction_edge,_before_any_hop": {"r²SCAN": "−1", "HSE06": "−2", "DD-PBE0": "−2", "HISS": "−2"}, "those_methods_agree_on_it": false, "notes": ["At charge 0, relaxing in HSE06 led to another structure, with a move of 0.6 Å, so that has no value.", "At charge −1, the film doesn't go back once the defect is undone, but in r²SCAN stays 0.09 eV over where it began.", "At charge −2, in r²SCAN, the highest filled level lies over the conduction edge or within 0.3 eV of it, so in a larger cell the band may take its electrons.", "At charge −2, the film doesn't go back once the defect is undone, but in r²SCAN stays 0.09 eV over where it began."], "note_on_the_runs": "A run of rough relaxations has up to four, with the time of all and the steps of the longest.", "run_times": ["rough r²SCAN relaxations of a search, in our DFT code, 8 runs (161 to 163 atoms): 52 to 1,610 s each on 8 vCPUs (AMD EPYC, AMD EPYC 9755, Intel Xeon).", "rough r²SCAN relaxations of a search, in our DFT code, 32 runs (161 to 163 atoms): 65 to 1,691 s each on 4 vCPUs (AMD EPYC, Intel Xeon).", "relaxations with a learned potential, and not DFT, 2 runs (163 atoms): 6 to 7 s each on one shared H100.", "r²SCAN relaxation and single point, in our DFT code (163 atoms): 555 s on 16 vCPUs (AMD EPYC).", "single points in HSE06, DD-PBE0, HISS, with the search for lower states, in our DFT code, 3 runs (163 atoms): 62 to 307 s each on one H100.", "HSE06 relaxation and single point, in our DFT code, 3 runs (163 atoms): 24 to 104 s each on one H100.", "r²SCAN force constants by finite differences, in our DFT code, 4 runs (161 to 163 atoms): 441 to 1,589 s each on 8 vCPUs (AMD EPYC, AMD EPYC 9755).", "r²SCAN relaxation and single point, in our DFT code, 4 runs (161 to 163 atoms): 240 to 416 s each on 8 vCPUs (AMD EPYC, AMD EPYC 9755, Intel Xeon).", "the molecule O₂ in each method, in our DFT code (2 atoms): 48 s on one H200.", "r²SCAN relaxation and single point, in our DFT code (161 atoms): 11 s on one H200.", "single points in HSE06, DD-PBE0, HISS, with the search for lower states, in our DFT code (161 atoms): 35 s on one H200.", "HSE06 relaxation and single point, in our DFT code (161 atoms): 22 s on one H200.", "single points in r²SCAN, HSE06, DD-PBE0, HISS, with the search for lower states, in our DFT code (161 atoms): 107 s on one H200.", "single points in HSE06, with the search for lower states, in our DFT code (161 atoms): 33 s on one H200."]}